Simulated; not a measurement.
{"formula": "Ta4AlC2", "space_group": "Cmcm", "property": "core-level shift in X-ray photoemission", "of": {"line": "Al 2p", "reference": "aluminium, in space group 225"}, "method": {"name": "r²SCAN without spin–orbit coupling, with a core electron lifted to the Fermi level on one atom in a supercell of 70 atoms, and the valence electrons relaxed (ΔSCF). Our own script subtracts the reference crystal's result", "program": "VASP 6.6.1", "known_error": "In our tests on 43 lines of metals it missed the measured shifts by 0.3 eV on average, and Pd's and Pt's in intermetallics were about 0.6 too high."}, "notes": ["A positive shift is a higher binding energy than the reference's. The initial-state part is from the level's depth in the ground state, and the screening part is positive where the hole is screened less well than in the reference. Satellites, vibrations and surfaces are left out.", "The level's depth is from the crystal's own cell, and the screening part from two runs of the supercell with the same settings, with the hole and without. There the hole's atom is a species of its own, and the others may have softer PAW files.", "The reference was calculated at its measured structure."], "structure": {"cell": {"a": 3.259, "b": 10.555, "c": 11.223}, "sites": [["Ta", "4a", 0, 0, 0], ["Ta", "4c", 0, 0.4132, 0.25], ["Ta", "8f", 0, 0.2643, 0.608], ["Al", "4c", 0, 0.1055, 0.25], ["C", "8f", 0, 0.3636, 0.0608]], "relaxed_in": "r²SCAN", "starting_structure": "a calculated one from the Alexandria database"}, "values": {"binding_energy_from_the_fermi_level_eV": 71.38, "binding_energy_shift_eV": -1.32, "initial_state_part_eV": -1.53, "screening_part_eV": 0.21, "counted_from": "the Fermi level", "reference_counted_from": "the Fermi level"}, "ground_state": {"method": "r²SCAN", "program": "our DFT code", "energy_above_hull_meV_per_atom": 113, "magnetic_order": "none"}, "run_times": {"this_property": ["VASP, r²SCAN ground state with its core levels, 2 runs: 12 s (1 atom, 23×23×23 k-mesh) and 3.7 min (14 atoms, 450 k-points) on 16 vCPUs (AMD EPYC).", "VASP, r²SCAN ΔSCF core-level binding energy from a ground state and a core-hole run, 2 runs: 77 s (27 atoms, 4×4×4 k-mesh) and 13 min (70 atoms, 36 k-points) on 16 vCPUs (AMD EPYC).", "Together these used 4.7 vCPU-hours.", "Its runs, timed or not, include those on its reference."]}}